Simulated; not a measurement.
{"series": "Capture at the levels of Ge_Mg in rock-salt MgO", "what_changes": "the charge", "about": "These values are gathered from the members' own records, and the series may have further members that aren't given here. A pair of members is compared in the methods that have both. The methods disagree on it if two put it in opposite orders, each by more than any stated margin, and it's otherwise too close to tell if one is within that margin. Signs are counted likewise. A percentage is null where the mean size is within the margin. Agreement between methods doesn't show that they're right.", "quantities": [{"quantity": "the level above the valence band, in eV", "methods_and_checks": ["DFT, in supercells of 120 to 224 sites, with the screened hybrid HSE06, r²SCAN with 1/ε∞ of exact exchange (DD-r²SCAN), the middle-range hybrid HISS and plain r²SCAN. Each has its own band edges and its own curves, along the line between the two charges' minima. A small v is a vacancy. HSE06's levels passed their lab check, missing 55 measured ones, mostly in Si, Ge and GaN, by 0.13 eV on average (10% of the gap), while HISS's and r²SCAN's failed it. HSE06's differences within a host missed by 0.14 eV, nearly their own mean size, its only three in oxides were about 0.4 eV too shallow, and no gate oxide or silicon nitride was checked."], "members": [{"member": "(+2/+1)", "note": "+1 is never the stable charge.", "HSE06": 4.51, "DD-r²SCAN": 5.87, "HISS": 5.38, "r²SCAN": 3.61}, {"member": "(+1/0)", "note": "+1 is never the stable charge.", "HSE06": 3.67, "DD-r²SCAN": 4.92, "HISS": 4.33, "r²SCAN": 2.92}], "agreement": {"margin": 0.03, "all methods": {"on_each_member's_sign": {"disagree": 0}, "on_each_pair's_order": {"disagree": 0}}, "DD-r²SCAN against HSE06": {"on_each_member's_sign": {"disagree": 0}, "on_each_pair's_order": {"disagree": 0}, "mean_difference": 1.31, "mean_absolute_difference_as_percent_of_the_mean_size": 31.9, "mean_absolute_difference_in_changes_between_members_as_percent_of_their_mean_size": 13.1}, "HISS against HSE06": {"on_each_member's_sign": {"disagree": 0}, "on_each_pair's_order": {"disagree": 0}, "mean_difference": 0.765, "mean_absolute_difference_as_percent_of_the_mean_size": 18.7, "mean_absolute_difference_in_changes_between_members_as_percent_of_their_mean_size": 25.0}, "r²SCAN against HSE06": {"on_each_member's_sign": {"disagree": 0}, "on_each_pair's_order": {"disagree": 0}, "mean_difference": -0.825, "mean_absolute_difference_as_percent_of_the_mean_size": 20.2, "mean_absolute_difference_in_changes_between_members_as_percent_of_their_mean_size": 17.9}}}, {"quantity": "the mean of the two charges' relaxation energies, in eV", "methods_and_checks": ["DFT, in supercells of 120 to 224 sites, with the screened hybrid HSE06, r²SCAN with 1/ε∞ of exact exchange (DD-r²SCAN), the middle-range hybrid HISS and plain r²SCAN. Each has its own band edges and its own curves, along the line between the two charges' minima. A small v is a vacancy. These missed their lab check: 20 in HSE06, mostly in GaN, were too large by 0.17 eV on average (53% of their mean), as an offset and not a factor, though changes within a host were good to 28%."], "members": [{"member": "(+2/+1)", "note": "+1 is never the stable charge. HSE06's, DD-r²SCAN's, HISS's and r²SCAN's rest on an extended curve.", "HSE06": 1.97, "DD-r²SCAN": 2.31, "HISS": 2.28, "r²SCAN": 1.91}, {"member": "(+1/0)", "note": "+1 is never the stable charge.", "HSE06": 1.57, "DD-r²SCAN": 1.72, "HISS": 1.74, "r²SCAN": 1.5}], "agreement": {"margin": 0.03, "all methods": {"on_each_member's_sign": {"disagree": 0}, "on_each_pair's_order": {"disagree": 0}}, "DD-r²SCAN against HSE06": {"on_each_member's_sign": {"disagree": 0}, "on_each_pair's_order": {"disagree": 0}, "mean_difference": 0.245, "mean_absolute_difference_as_percent_of_the_mean_size": 13.8, "mean_absolute_difference_in_changes_between_members_as_percent_of_their_mean_size": 47.5}, "HISS against HSE06": {"on_each_member's_sign": {"disagree": 0}, "on_each_pair's_order": {"disagree": 0}, "mean_difference": 0.24, "mean_absolute_difference_as_percent_of_the_mean_size": 13.6, "mean_absolute_difference_in_changes_between_members_as_percent_of_their_mean_size": 35.0}, "r²SCAN against HSE06": {"on_each_member's_sign": {"disagree": 0}, "on_each_pair's_order": {"disagree": 0}, "mean_difference": -0.065, "mean_absolute_difference_as_percent_of_the_mean_size": 3.7, "mean_absolute_difference_in_changes_between_members_as_percent_of_their_mean_size": 2.5}}}, {"quantity": "the classical barrier to capturing an electron, in eV, where the level is in the gap and the curves give one under 2.5", "methods_and_checks": ["DFT, in supercells of 120 to 224 sites, with the screened hybrid HSE06, r²SCAN with 1/ε∞ of exact exchange (DD-r²SCAN), the middle-range hybrid HISS and plain r²SCAN. Each has its own band edges and its own curves, along the line between the two charges' minima. A small v is a vacancy. These missed their lab check: half of 16 in HSE06 were 0.12 to 2.3 eV where the measured activation energy is under 0.09, so a high one doesn't show that the real capture is slow."], "members": [{"member": "(+2/+1)", "note": "+1 is never the stable charge. HSE06's, DD-r²SCAN's, HISS's and r²SCAN's rest on an extended curve.", "HSE06": 0.0, "DD-r²SCAN": 0.05, "HISS": 0.01, "r²SCAN": 0.01}, {"member": "(+1/0)", "note": "+1 is never the stable charge. HSE06's and r²SCAN's rest on an extended curve."}]}, {"quantity": "the classical barrier to capturing a hole, in eV, where the level is in the gap and the curves give one under 2.5", "methods_and_checks": ["DFT, in supercells of 120 to 224 sites, with the screened hybrid HSE06, r²SCAN with 1/ε∞ of exact exchange (DD-r²SCAN), the middle-range hybrid HISS and plain r²SCAN. Each has its own band edges and its own curves, along the line between the two charges' minima. A small v is a vacancy. These missed their lab check: half of 16 in HSE06 were 0.12 to 2.3 eV where the measured activation energy is under 0.09, so a high one doesn't show that the real capture is slow."], "members": [{"member": "(+2/+1)", "note": "+1 is never the stable charge."}, {"member": "(+1/0)", "note": "+1 is never the stable charge."}]}]}